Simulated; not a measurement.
{"formula": "Cs3AcTa2O8", "space_group": "P-3m1", "property": "electric field gradients and quadrupole couplings", "method": {"name": "r²SCAN", "program": "dft", "known_error": "In our tests on 74 crystals, 83 quadrupole couplings of various elements lay typically 10% from the measured ones, and within 25% four times in five, though small ones can be far off."}, "notes": ["The gradients are for atoms at rest. Vzz is the tensor's principal value of largest size. A coupling is the size of eQVzz/h, for the isotope's tabulated quadrupole moment Q (Stone, IAEA, INDC(NDS)-0833, 2021). A site's number counts its element's sites in the structure's order.", "Spin–orbit coupling is left out, which can move the gradients at and beside Ta. In our tests it moved some heavy elements' by next to nothing, and Bi's in Bi₂Se₃ by over half.", "We haven't compared a gradient at Ac with measurement, so the known error doesn't cover it.", "The remaining notes are on the crystal's structure and ground state.", "In a wide-gap oxide of Ti, V, Nb, Ta, Mo or W, the gap in r²SCAN is typically 0 to 15% below the measured edge of absorption, by our tests."], "values": {"sites": {"Cs1": {"Vzz_1e21_V_per_m2": -2.96, "asymmetry": 0.0, "isotope": "133Cs", "quadrupole_coupling_size_MHz": 0.245, "highest_NQR_line_MHz": 0.053}, "Cs2": {"Vzz_1e21_V_per_m2": -1.9, "asymmetry": 0.0, "isotope": "133Cs", "quadrupole_coupling_size_MHz": 0.158, "highest_NQR_line_MHz": 0.034}, "Ac": {"Vzz_1e21_V_per_m2": -9.47, "asymmetry": 0.0}, "Ta": {"Vzz_1e21_V_per_m2": -4.64, "asymmetry": 0.0, "isotope": "181Ta", "quadrupole_coupling_size_MHz": 356, "highest_NQR_line_MHz": 76.2}, "O1": {"Vzz_1e21_V_per_m2": -1.62, "asymmetry": 0.0, "Vzz_axis": "along c (towards a neighbouring Ta)", "isotope": "17O", "quadrupole_coupling_size_MHz": 1.0, "highest_NQR_line_MHz": 0.3}, "O2": {"Vzz_1e21_V_per_m2": -0.54, "asymmetry": 0.79, "Vzz_axis": "at 76° to its shortest bond (to Ta)", "isotope": "17O", "quadrupole_coupling_size_MHz": 0.333, "highest_NQR_line_MHz": 0.091}}}, "structure": {"cell": {"a": 6.542, "c": 8.451}, "sites": [["Cs", "1a", 0, 0, 0], ["Cs", "2d", "1/3", "2/3", 0.2954], ["Ac", "1b", 0, 0, 0.5], ["Ta", "2d", "1/3", "2/3", 0.7508], ["O", "2d", "1/3", "2/3", 0.9642], ["O", "6i", 0.1777, 0.8223, 0.676]], "relaxed_in": "r²SCAN", "starting_structure": "a calculated one from the Alexandria database"}, "ground_state": {"method": "r²SCAN", "program": "dft", "energy_above_hull_meV_per_atom": 25, "magnetic_order": "none"}, "notes_on_the_results": {"notes": ["By Löwdin's projections, O1's p orbital along the axis of Vzz holds 1.59 electrons, and the two across it 1.64 each on average; O2's p orbital along the axis of Vzz holds 1.67 electrons, and the two across it 1.62 each on average. These counts move charge from anions to cations, so they compare only between sites with like neighbours, and to about 0.03 electron. In our tests an imbalance of under 0.2 electron followed the gradient poorly."]}, "run_times": {"this_property": ["r²SCAN single point with electric field gradients (14 atoms, 144 k-points): 16 s on 4 vCPUs (Intel Xeon).", "r²SCAN single point (14 atoms, 144 k-points): 31 s on 4 vCPUs (Intel Xeon).", "Together these used 3.1 vCPU-minutes."]}}